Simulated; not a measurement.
{"formula": "PrRh2Sn4", "space_group": "Pnma", "property": "plasma frequency and Fermi velocity", "method": {"name": "r²SCAN", "program": "Our DFT code and BoltzTraP2 26.3.1", "known_error": "In our tests on 28 metals, its plasma frequencies missed the measured ones by 13% in the median and were mostly too high, most of all in the magnets Fe and FeSn, at 1.7 and 2.6 times the measured."}, "notes": ["BoltzTraP2 interpolated the bands from 3003 irreducible k-points. The sums over the Fermi surface are at 300 K, without spin–orbit coupling. The plasma frequency is Drude's, unscreened. All electrons are taken to have one mean free path λ, which isn't calculated. Correlations that make electrons heavier are left out.", "The remaining notes are on the crystal's structure and ground state.", "Pr is calculated as trivalent, with its 4f electrons held in the core, so their moment and levels are left out. Its PAW file is pslibrary's, regenerated with an added f projector that was set by agreement with VASP.", "The ground state's values with spin–orbit coupling are our DFT code's without it, plus the changes that VASP finds in r²SCAN, since our DFT code can't add it with our PAW files that hold 4f electrons in the core."], "values": {"plasma_frequency_eV": 2.81, "rms_fermi_velocity_1e5_m_per_s": 4.53, "resistivity_times_mean_free_path_1e-16_ohm_m2": 31.1, "lowest_plasma_frequency_eV": 1.44, "highest_plasma_frequency_eV": 4.1, "resistivity_times_mean_free_path_along_best_axis_1e-16_ohm_m2": 15.7, "resistivity_times_mean_free_path_along_worst_axis_1e-16_ohm_m2": 83.5}, "structure": {"cell": {"a": 18.576, "b": 4.497, "c": 7.222}, "sites": [["Pr", "4c", 0.1417, 0.25, 0.0004], ["Rh", "4c", 0.2121, 0.25, 0.5154], ["Rh", "4c", 0.4662, 0.25, 0.7529], ["Sn", "4c", 0.067, 0.25, 0.4773], ["Sn", "4c", 0.3038, 0.25, 0.2214], ["Sn", "4c", 0.3187, 0.25, 0.8031], ["Sn", "4c", 0.4687, 0.25, 0.3678]], "relaxed_in": "r²SCAN", "starting_structure": "a calculated one from the Materials Project"}, "ground_state": {"method": "r²SCAN", "program": "our DFT code", "energy_above_hull_meV_per_atom": 0, "magnetic_order_without_4f_moments": "none"}, "notes_on_the_results": {"notes": ["The plasma frequency is 4.10 eV along b, 2.17 along c and 1.44 along a, with a root mean square of 2.81. On their own k-mesh, these sums have 0.32 states per eV and atom at the Fermi level.", "The resistivity times λ is 15.7 × 10⁻¹⁶ Ω m² along b, 47.8 along c and 83.5 along a, with a harmonic mean of 31.1."]}, "run_times": {"this_property": ["Our DFT code, r²SCAN single point with band energies, 16 runs (28 atoms, 84 k-points): from 30 s (bands at 33 k-points) to 5.8 min (bands at 600 k-points) on 16 vCPUs, summing to 30 min.", "BoltzTraP2, band interpolation and Boltzmann transport, 6 runs (28 atoms, 12 bands): from 2 s (78 irreducible k-points) to 59 s (3,003 irreducible k-points) on 4 vCPUs (AMD EPYC), summing to 77 s.", "Together these used 8.2 vCPU-hours."]}}